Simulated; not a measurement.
{"formula": "K2TcBr2F4", "space_group": "C2/m", "property": "orbital make-up of the electronic states", "method": {"name": "r²SCAN, with Löwdin's projections of the states", "program": "our DFT code", "known_error": "In our tests on 61 crystals, our DFT code and VASP agreed within 0.05 eV on a centre and 1 point on a share nine times in ten, but another choice of orbitals often changes a share by 10 to 60% of itself, and typically moves a centre by 0.1 eV, or by 0.3 for an early metal's d and 0.7 for a metal's p."}, "notes": ["Our DFT code projects the states on free atoms' orbitals, made orthogonal by Löwdin's method, and our own script averages over energy, so counts and shares are approximate.", "A shell's centre is the mean energy of the middle 80% of its filled states, over all its element's atoms, and its marks are the means around their 10% and 90% points. Its count includes its share of the bonds, so a formally empty shell has one too.", "What a shell has below the lowest energy that is counted, as in the 2s bands of N, O and F, is left out, so its count can be short.", "Energies are from the valence-band top, and states are counted down to −12 eV, or −17 for K 3p. A shell may have gaps between its marks, so its centre is a mean and needn't be a level. Weight in a distant band can pull a mark far out, and the centre too.", "The shares of the highest filled and the lowest empty state are means over any states that are degenerate with them. Those within 0.3 eV can differ, since a flatter band nearby can outweigh that state.", "The rest of the states lies in shells that aren't named, such as most elements' outer s, or in no orbital, as between the atoms. Most metals' empty p shells aren't projected on, so their neighbours' counts and shares take in part of that weight.", "These states are calculated without spin–orbit coupling, which would split Br 4p.", "The remaining notes are on the crystal's structure and ground state.", "r²SCAN can choose the wrong magnetic order, or give one to a crystal that really has none."], "caution": "The crystal's structure or ground state is in some doubt; see the notes after the results.", "values": {"filled_shells": {"K 3p": {"electrons_per_atom": 6.0, "centre_eV": -12.12, "lower_mark_eV": -12.3, "upper_mark_eV": -12.0}, "Tc 4d": {"electrons_per_atom": 4.7, "centre_eV": -3.13, "lower_mark_eV": -5.8, "upper_mark_eV": -0.1}, "Br 4p": {"electrons_per_atom": 5.5, "centre_eV": -1.83, "lower_mark_eV": -3.8, "upper_mark_eV": -0.9}, "F 2p": {"electrons_per_atom": 5.6, "centre_eV": -3.97, "lower_mark_eV": -5.6, "upper_mark_eV": -2.3}}, "shares_within_0.3_eV_of_the_valence_band_top_percent": {"Tc 4d": 61, "F 2p": 32, "Br 4p": 5, "the rest": 2}, "shares_within_0.3_eV_of_the_conduction_band_bottom_percent": {"Tc 4d": 81, "F 2p": 11, "Br 4p": 7, "the rest": 2}, "shares_of_the_highest_filled_state_percent": {"Tc 4d": 62, "F 2p": 35, "Br 4p": 1, "the rest": 1}, "shares_of_the_lowest_empty_state_percent": {"Tc 4d": 80, "F 2p": 10, "Br 4p": 7, "the rest": 3}}, "structure": {"cell": {"a": 12.568, "b": 6.084, "c": 5.039, "beta": 92.19}, "sites": [["K", "4i", 0.3768, 0, 0.3539], ["Tc", "2a", 0, 0, 0], ["Br", "4i", 0.186, 0, 0.8227], ["F", "8j", 0.0434, 0.2353, 0.2414]], "relaxed_in": "r²SCAN", "starting_structure": "a calculated one from the Alexandria database"}, "ground_state": {"method": "r²SCAN", "program": "our DFT code", "energy_above_hull_meV_per_atom": 50, "magnetic_order": "antiferromagnetic"}, "notes_on_the_results": {"notes": ["The highest energy at which K 3p holds most of the states is −11.96 eV, and the next band begins 5.75 eV above that.", "The remaining notes are on the crystal's structure and ground state.", "Without a U, the gap in r²SCAN of a compound with moments on an open d shell can be several times too narrow."]}, "run_times": {"this_property": ["Our DFT code, r²SCAN single point with density of states (18 atoms, 5×5×5 k-mesh, 11×11×11 k-mesh for the density of states, spin-polarised): 2.2 min on 16 vCPUs (Intel Xeon)."]}}